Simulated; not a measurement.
{"formula": "CaMgCl4", "space_group": "P2/m", "property": "relaxed structure and formation energy", "method": {"name": "r²SCAN+rVV10", "program": "dft", "known_error": "On layered crystals in our tests, it missed measured formation enthalpies by 0.08 eV per atom and volumes by 1.9% on average. Its competing phases and elements may have used any of our builds. Put on one zero, their energies agreed within 0.13 meV per atom in nine of ten, but about one magnetic run in fifty ended in another state."}, "notes": ["A learned potential took the relaxation's first steps, and DFT finished it. No distortion of lower symmetry was looked for, except any that an order of spins or orbitals brings, so the crystal may be unstable against one.", "The hull is built from a list of measured and predicted phases of these elements, in the same method. Most of those were relaxed by a learned potential and then loosely by DFT, which in a few left the potential's cell as it was.", "A label such as Cl1 counts that element's sites, in the structure's order.", "The formation energy is relative to fcc Ca, hcp Mg and Cl₂ molecules.", "Our list of phases has no other structure of this formula, so none was compared.", "The gap of a halide in r²SCAN+rVV10 is typically 25 to 35% too narrow, by our tests."], "structure": {"cell": {"a": 5.815, "b": 3.821, "c": 6.702, "beta": 89.28}, "sites": [["Ca", "1a", 0, 0, 0], ["Mg", "1f", 0, 0.5, 0.5], ["Cl", "2m", 0.2338, 0, 0.646], ["Cl", "2n", 0.2446, 0.5, 0.1883]], "relaxed_in": "r²SCAN+rVV10", "before_relaxation": {"source": "a calculated one from the Alexandria database", "space_group": "P2/m", "cell": {"a": 6.554, "b": 3.888, "c": 6.789, "beta": 94.42}, "sites": [["Ca", "1a", 0, 0, 0], ["Mg", "1f", 0, 0.5, 0.5], ["Cl", "2m", 0.2096, 0, 0.6637], ["Cl", "2n", 0.2158, 0.5, 0.2071]]}}, "values": {"formation_energy_eV_per_atom": -2.479, "energy_above_hull_meV_per_atom": 40, "cohesive_energy_eV_per_atom": 4.03, "band_gap_eV": 5.58, "gap_is_direct": true, "least_direct_gap_eV": 5.58, "density_g_per_cm3": 2.3, "volume_Å3_per_atom": 24.82, "magnetic_order": "none", "dimensions_of_bonding": 2, "is_polar": false, "nearest_neighbours_Å": {"Mg–Cl": 2.51, "Ca–Cl": 2.7}, "neighbours": {"Ca": "6 Cl (4 at 2.70 and 2 at 2.72 Å) [CaCl₆ octahedron, angles 82 to 98°]", "Mg": "6 Cl (2 at 2.51 and 4 at 2.55 Å) [MgCl₆ octahedron, angles 83 to 97°]", "Cl1": "2 Mg at 2.55 Å and 1 Ca at 2.72 Å", "Cl2": "1 Mg at 2.51 Å and 2 Ca at 2.70 Å"}, "shortest_distances_of_other_pairs_Å": {"Ca–Ca": 3.82, "Mg–Mg": 3.82, "Ca–Mg": 3.86}, "lowest_mixture_of_other_formulas": [{"formula": "MgCl2", "space_group": "R-3m", "share_of_atoms": 0.5, "formation_energy_eV_per_atom": -2.229, "structure_is_from": "the Materials Project"}, {"formula": "CaCl2", "space_group": "Pbca", "share_of_atoms": 0.5, "formation_energy_eV_per_atom": -2.808, "structure_is_by_analogy": true}], "energy_above_that_mixture_meV_per_atom": 40}, "notes_on_the_results": {"notes": ["Through its 6 Cl, Ca shares edges with 2 Ca and 4 Mg. Through its 6 Cl, Mg shares edges with 4 Ca and 2 Mg.", "The strongest bonds, judged by their lengths, form layers, and the shortest contact between those is Cl–Cl at 3.64 Å.", "The CaCl₂ in the mixture lies 10 meV per atom below a measured form, which is in space group Pnnm (COD 1011280).", "No moments survive from a start with parallel spins.", "The band gap is direct, at Γ."]}, "run_times": {"relaxation_and_ground_state": ["The learned potential PET-MAD, first guess at the structure, which DFT may not use (6 atoms): 13 s on 4 vCPUs (Intel Xeon).", "r²SCAN+rVV10 single point (6 atoms, 54 k-points, spin-polarised): 9 s on 4 vCPUs (Intel Xeon).", "r²SCAN+rVV10 relaxation, 2 runs (6 atoms): 7 s (60 k-points, 2 steps) and 14 s (54 k-points, 7 steps) on 4 vCPUs (Intel Xeon).", "r²SCAN+rVV10 relaxation (6 atoms, 240 k-points, 2 steps): 6 s on 16 vCPUs (Intel Xeon).", "r²SCAN+rVV10 single point with band energies, 2 runs (6 atoms, 60 k-points): 4 s (bands at 5 k-points) and 7 s (bands at 135 k-points) on 4 vCPUs (Intel Xeon).", "Together these used 5.2 vCPU-minutes."]}}